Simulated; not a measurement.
{"formula": "Ag2AsS3", "space_group": "Imm2", "property": "relaxed structure and formation energy", "method": {"name": "r²SCAN", "program": "dft", "known_error": "On compounds other than oxides and halides in our tests, it missed measured formation enthalpies by 0.06 eV per atom and volumes by 1.6% on average. Its competing phases and elements may have used one too. Put on one zero, their energies agreed within 0.13 meV per atom in nine of ten, but about one magnetic run in fifty ended in another state."}, "notes": ["A learned potential took the relaxation's first steps, and DFT finished it. No distortion of lower symmetry was looked for, except any that an order of spins or orbitals brings, so the crystal may be unstable against one.", "The hull is built from a list of measured and predicted phases of these elements, in the same method. Most of those were relaxed by a learned potential and then loosely by DFT, which in a few left the potential's cell as it was.", "In our tests the cohesive energies of 22 transition metals missed by 0.4 eV per atom on average, and a compound carries its elements' errors in proportion.", "The states at the Fermi level are averaged over about 0.1 eV.", "A label such as S1 counts that element's sites, in the structure's order.", "The formation energy is relative to fcc Ag, black As (not its usual form) and orthorhombic S₈.", "Our list of phases has no other structure of this formula, so none was compared."], "values": {"formation_energy_eV_per_atom": -0.122, "energy_above_hull_meV_per_atom": 38, "cohesive_energy_eV_per_atom": 3.03, "band_gap_eV": 0.0, "states_at_fermi_level_per_eV_per_atom": 0.25, "unenhanced_sommerfeld_coefficient_mJ_per_K2_per_mol_of_atoms": 0.6, "density_g_per_cm3": 4.73, "volume_Å3_per_atom": 22.63, "magnetic_order": "none", "dimensions_of_bonding": 3, "is_polar": true, "nearest_neighbours_Å": {"As–S": 2.21, "Ag–S": 2.54}, "neighbours": {"Ag": "4 S (2 at 2.54, 1 at 2.57 and 1 at 2.58 Å) [AgS₄ tetrahedron, angles 101 to 118°]", "As": "4 S (2 at 2.21 and 2 at 2.39 Å)", "S1": "2 As at 2.39 Å and 2 Ag at 2.57 Å", "S2": "1 As at 2.21 Å and 3 Ag (2 at 2.54 and 1 at 2.58 Å)"}, "shortest_distances_of_other_pairs_Å": {"Ag–Ag": 3.59}, "lowest_mixture_of_other_formulas": [{"formula": "Ag3AsS4", "space_group": "Pmn2_1", "share_of_atoms": 0.667, "formation_energy_eV_per_atom": -0.151, "structure_is_from": "the Materials Project"}, {"formula": "AgAsS2", "space_group": "R-3", "share_of_atoms": 0.333, "formation_energy_eV_per_atom": -0.177, "structure_is_from": "the Materials Project"}], "energy_above_that_mixture_meV_per_atom": 38}, "structure": {"cell": {"a": 4.353, "b": 11.466, "c": 5.441}, "sites": [["Ag", "4d", 0, 0.3434, 0], ["As", "2a", 0, 0, 0.0198], ["S", "2b", 0, 0.5, 0.3392], ["S", "4d", 0, 0.1551, 0.2607]], "relaxed_in": "r²SCAN", "before_relaxation": {"source": "a calculated one from the Alexandria database", "space_group": "Imm2", "cell": {"a": 4.33, "b": 11.608, "c": 5.59}, "sites": [["Ag", "4d", 0, 0.3432, 0], ["As", "2a", 0, 0, 0.0199], ["S", "2b", 0, 0.5, 0.3268], ["S", "4d", 0, 0.1558, 0.2536]]}}, "notes_on_the_results": {"notes": ["Through its 4 S, Ag shares corners with 7 Ag (Ag–S–Ag 88 to 118°) and 5 As. Through its 4 S, As shares corners with 10 Ag and 2 As (As–S–As 131°).", "The relaxed crystal is itself among the listed phases, one from Alexandria.", "No lower state came from starting with parallel spins."]}, "run_times": {"relaxation_and_ground_state": ["The learned potential PET-MAD, first guess at the structure, which DFT may not use (6 atoms): 16 s on 4 vCPUs (Intel Xeon).", "r²SCAN single point, 5 runs (6 atoms): from 7 s (240 k-points, light settings) to 22 s (768 k-points) on 4 vCPUs (AMD EPYC), summing to 73 s.", "r²SCAN relaxation (6 atoms, 320 k-points, 7 steps): 34 s on 4 vCPUs (AMD EPYC).", "r²SCAN relaxation (6 atoms, 768 k-points, 8 steps): 21 s on 16 vCPUs (AMD EPYC).", "r²SCAN single point with band energies (6 atoms, 320 k-points, bands at 307 k-points): 15 s on 16 vCPUs (AMD EPYC).", "Together these used 18 vCPU-minutes."]}}